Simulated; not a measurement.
{"series": "Binding of F⁻, to give Cr(III) with n × fluoride, at a net charge of +3 − n", "what_changes": "the number of ligands, n", "about": "These values are gathered from the members' own records, and the series may have further members that aren't given here. A pair of members is compared in the methods that have both. The methods disagree on it if two put it in opposite orders, each by more than any stated margin, and it's otherwise too close to tell if one is within that margin. Signs are counted likewise. A percentage is null where the mean size is within the margin. Agreement between methods doesn't show that they're right.", "quantities": [{"quantity": "log₁₀ K of binding, with 12 outer waters", "methods_and_checks": ["Single points in def2-TZVPD and SMD water, with any CCSD(T) in a local approximation (DLPNO) and near its basis limit, on B3LYP-D4's structures and vibrations of the lowest forms that a learned potential proposed, at 25 °C. Any CCSD(T) has ωB97M-V's outer waters. All methods share their arrangements, which scatter by about 6 kJ/mol a solute, so small differences between members may be chance. Against 553 binding constants that were measured, or follow from measured constants, ωB97M-V's values with 12 outer waters were 2.5 powers of ten off on average (50% of their mean size), with a mean error of +1.8. The other methods' average misses were: PBE0-D3(BJ) 3.3, r²SCAN-D4 2.9, CCSD(T) 2.5 (on 131). Between like-charged cases that differ only in the ion or the ligand, the 2741 changes were off by 67% of their measured mean size, and 92% of the 1754 of a power of ten or more had the right sign. Within one oxidation state, the 2708 changes were off by 67% of their measured mean size, and 92% of the 1736 of a power of ten or more had the right sign. The check of ωB97M-V, whose marks were 2 powers of ten, 50% and 85%, was missed."], "members": [{"member": "n = 1", "note": "[Cr(H₂O)₆]³⁺ + F⁻ ⇌ [CrF(H₂O)₅]²⁺ + H₂O.", "ωB97M-V": 4.8, "PBE0-D3(BJ)": 4.2, "r²SCAN-D4": 4.4}, {"member": "n = 2", "note": "[CrF(H₂O)₅]²⁺ + F⁻ ⇌ [CrF₂(H₂O)₄]⁺ + H₂O.", "ωB97M-V": 3.1, "PBE0-D3(BJ)": 3.0, "r²SCAN-D4": 2.9}, {"member": "n = 3", "note": "[CrF₂(H₂O)₄]⁺ + F⁻ ⇌ [CrF₃(H₂O)₃] + H₂O. Its record lists a doubt.", "ωB97M-V": 3.6, "PBE0-D3(BJ)": 2.4, "r²SCAN-D4": 2.9}, {"member": "n = 4", "note": "[CrF₃(H₂O)₃] + F⁻ ⇌ [CrF₄(H₂O)₂]⁻ + H₂O. Its record lists a doubt.", "ωB97M-V": 1.8, "PBE0-D3(BJ)": 1.3, "r²SCAN-D4": 1.3}, {"member": "n = 5", "note": "[CrF₄(H₂O)₂]⁻ + F⁻ ⇌ [CrF₅(H₂O)]²⁻ + H₂O.", "ωB97M-V": -1.5, "PBE0-D3(BJ)": -2.3, "r²SCAN-D4": -2.0}, {"member": "n = 6", "note": "[CrF₅(H₂O)]²⁻ + F⁻ ⇌ [CrF₆]³⁻ + H₂O.", "ωB97M-V": -1.7, "PBE0-D3(BJ)": -2.1, "r²SCAN-D4": -2.7}], "agreement": {"margin": 0.5, "all methods": {"on_each_member's_sign": {"agree": 6, "disagree": 0}, "on_each_pair's_order": {"agree": 13, "disagree": 0, "too_close_to_tell": 2}}, "PBE0-D3(BJ) against ωB97M-V": {"on_each_member's_sign": {"agree": 6, "disagree": 0}, "on_each_pair's_order": {"agree": 13, "disagree": 0, "too_close_to_tell": 2}, "mean_difference": -0.6, "mean_absolute_difference_as_percent_of_the_mean_size": 21.8, "mean_absolute_difference_in_changes_between_members_as_percent_of_their_mean_size": 13.8}, "r²SCAN-D4 against ωB97M-V": {"on_each_member's_sign": {"agree": 6, "disagree": 0}, "on_each_pair's_order": {"agree": 13, "disagree": 0, "too_close_to_tell": 2}, "mean_difference": -0.55, "mean_absolute_difference_as_percent_of_the_mean_size": 20.0, "mean_absolute_difference_in_changes_between_members_as_percent_of_their_mean_size": 10.0}}}, {"quantity": "log₁₀ K of binding, with no outer waters", "methods_and_checks": ["Single points in def2-TZVPD and SMD water, with any CCSD(T) in a local approximation (DLPNO) and near its basis limit, on B3LYP-D4's structures and vibrations of the lowest forms that a learned potential proposed, at 25 °C. Each species' form was chosen by ωB97M-V, allowing for outer waters, and so needn't be its lowest without them, or in another method. Against 553 binding constants that were measured, or follow from measured constants, ωB97M-V's values with no outer waters were 9.3 powers of ten off on average (185% of their mean size), with a mean error of +9.3. The other methods' average misses were: PBE0-D3(BJ) 10.0, r²SCAN-D4 10.1, LC-ωPBE-D3(BJ) 10.4, CCSD(T) 9.1 (on 188). Between like-charged cases that differ only in the ion or the ligand, the 2741 changes were off by 121% of their measured mean size, and 93% of the 1754 of a power of ten or more had the right sign. Within one oxidation state, the 2708 changes were off by 120% of their measured mean size, and 93% of the 1736 of a power of ten or more had the right sign. The check of ωB97M-V, whose marks were 2 powers of ten, 50% and 85%, was missed."], "members": [{"member": "n = 1", "note": "[Cr(H₂O)₆]³⁺ + F⁻ ⇌ [CrF(H₂O)₅]²⁺ + H₂O.", "ωB97M-V": 24.6, "PBE0-D3(BJ)": 24.6, "r²SCAN-D4": 26.2, "LC-ωPBE-D3(BJ)": 23.7}, {"member": "n = 2", "note": "[CrF(H₂O)₅]²⁺ + F⁻ ⇌ [CrF₂(H₂O)₄]⁺ + H₂O.", "ωB97M-V": 21.1, "PBE0-D3(BJ)": 21.0, "r²SCAN-D4": 22.3, "LC-ωPBE-D3(BJ)": 20.1}, {"member": "n = 3", "note": "[CrF₂(H₂O)₄]⁺ + F⁻ ⇌ [CrF₃(H₂O)₃] + H₂O. Its record lists a doubt.", "ωB97M-V": 17.2, "PBE0-D3(BJ)": 17.1, "r²SCAN-D4": 18.4, "LC-ωPBE-D3(BJ)": 16.4}, {"member": "n = 4", "note": "[CrF₃(H₂O)₃] + F⁻ ⇌ [CrF₄(H₂O)₂]⁻ + H₂O. Its record lists a doubt.", "ωB97M-V": 15.4, "PBE0-D3(BJ)": 15.2, "r²SCAN-D4": 16.3, "LC-ωPBE-D3(BJ)": 14.6}, {"member": "n = 5", "note": "[CrF₄(H₂O)₂]⁻ + F⁻ ⇌ [CrF₅(H₂O)]²⁻ + H₂O.", "ωB97M-V": 9.9, "PBE0-D3(BJ)": 9.6, "r²SCAN-D4": 10.5, "LC-ωPBE-D3(BJ)": 9.1}, {"member": "n = 6", "note": "[CrF₅(H₂O)]²⁻ + F⁻ ⇌ [CrF₆]³⁻ + H₂O.", "ωB97M-V": 6.9, "PBE0-D3(BJ)": 6.5, "r²SCAN-D4": 7.3, "LC-ωPBE-D3(BJ)": 6.3}], "agreement": {"margin": 0.5, "all methods": {"on_each_member's_sign": {"agree": 6, "disagree": 0}, "on_each_pair's_order": {"agree": 15, "disagree": 0}}, "PBE0-D3(BJ) against ωB97M-V": {"on_each_member's_sign": {"agree": 6, "disagree": 0}, "on_each_pair's_order": {"agree": 15, "disagree": 0}, "mean_difference": -0.183, "mean_absolute_difference_as_percent_of_the_mean_size": 1.2, "mean_absolute_difference_in_changes_between_members_as_percent_of_their_mean_size": 2.2}, "r²SCAN-D4 against ωB97M-V": {"on_each_member's_sign": {"agree": 6, "disagree": 0}, "on_each_pair's_order": {"agree": 15, "disagree": 0}, "mean_difference": 0.983, "mean_absolute_difference_as_percent_of_the_mean_size": 6.2, "mean_absolute_difference_in_changes_between_members_as_percent_of_their_mean_size": 6.5}, "LC-ωPBE-D3(BJ) against ωB97M-V": {"on_each_member's_sign": {"agree": 6, "disagree": 0}, "on_each_pair's_order": {"agree": 15, "disagree": 0}, "mean_difference": -0.817, "mean_absolute_difference_as_percent_of_the_mean_size": 5.2, "mean_absolute_difference_in_changes_between_members_as_percent_of_their_mean_size": 1.9}}}, {"quantity": "the product's shortest bond from the centre to that ligand, in Å", "methods_and_checks": ["B3LYP-D4 in C-PCM water, with no outer waters. Each species' form was chosen by ωB97M-V, allowing for outer waters, and so needn't be its lowest without them, or in another method."], "members": [{"member": "n = 1", "note": "In [CrF(H₂O)₅]²⁺.", "B3LYP-D4": 1.823}, {"member": "n = 2", "note": "In [CrF₂(H₂O)₄]⁺.", "B3LYP-D4": 1.858}, {"member": "n = 3", "note": "In [CrF₃(H₂O)₃].", "B3LYP-D4": 1.861}, {"member": "n = 4", "note": "In [CrF₄(H₂O)₂]⁻.", "B3LYP-D4": 1.878}, {"member": "n = 5", "note": "In [CrF₅(H₂O)]²⁻.", "B3LYP-D4": 1.896}, {"member": "n = 6", "note": "In [CrF₆]³⁻.", "B3LYP-D4": 1.946}]}]}